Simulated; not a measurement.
{"formula": "CuGaRhO4", "space_group": "P4_122", "property": "phonon spectrum", "method": {"name": "harmonic phonons by finite displacements in r²SCAN", "program": "The DFT code for the forces and phonopy 4.13 for the interpolation, with our own scripts for the force constants and sums", "known_error": "In our tests on crystals that r²SCAN makes magnetic metals, the highest optical frequency at Γ, without any longitudinal shift, was typically 4% from the measured one and at worst 19% (12 crystals), but it gave a stable ferromagnet (hcp Co) a large imaginary mode in two programs."}, "notes": ["The force constants are from frozen waves at 6 distinct wavevectors, on a superlattice that is at least 12 Å across.", "The electrons are smeared by 0.15 eV, which weakens any anomaly that comes from the Fermi surface.", "The sums over the modes are given whether or not the crystal survives to each temperature, and leave out anharmonicity, thermal expansion, the electrons' part and the spins' part.", "The k-points can move a metal's low modes far: in our tests a denser mesh raised one by half in one metal, and made a large imaginary one real in another.", "The spectrum is that of this magnetic state, and weak moments that the real metal lacks could hide an instability.", "An instability that the Fermi surface causes between the calculated wavevectors could be missed, as could a weak one to a uniform strain.", "The Debye temperature is that of a Debye spectrum with the same mean frequency, and can lie far from the usual one, which rests on the sound waves.", "The dispersion's lines are in the reciprocal axes of the conventional cell, and run from Γ up to the wave that doubles the primitive cell. A point with * is interpolated, which is least sure for the lowest branches, and can make a real mode imaginary.", "The remaining notes are on the crystal's structure and ground state.", "r²SCAN binds monovalent Cu in oxides too weakly against divalent Cu and the metal, by about 0.1 eV for each Cu atom in our test against measurement. So it makes Cu₂O unstable against CuO and Cu, though the real one is stable.", "Without a U, r²SCAN can turn an insulating oxide or halide with moments into a metal.", "r²SCAN can give a metal moments that are too large, or that the real one lacks, and can choose the wrong order."], "caution": "Some of these results are doubtful; see the notes after them.", "values": {"has_imaginary_modes": false, "highest_frequency_cm-1": 624, "optical_frequencies_at_gamma_cm-1": [61, 83, 83, 88, 119, 120, 121, 124, 144, 156, 156, 158, 159, 165, 165, 171, 171, 191, 191, 198, 198, 209, 213, 215, 219, 229, 239, 272, 278, 278, 299, 299, 348, 363, 363, 378, 378, 379, 389, 390, 393, 393, 431, 441, 441, 457, 459, 459, 469, 474, 474, 487, 487, 493, 501, 507, 509, 513, 513, 515, 515, 517, 525, 531, 537, 540, 540, 544, 551, 551, 555, 555, 569, 582, 583, 588, 588, 608, 608, 621, 624], "frequencies_at_zone_boundary_cm-1": {"M": [52, 60, 63, 63, 112, 118, 118, 131, 136, 138, 138, 142, 155, 160, 160, 161, 184, 184, 188, 197, 207, 209, 209, 215, 216, 218, 223, 224, 224, 230, 230, 233, 279, 294, 294, 310, 362, 383, 383, 384, 393, 410, 413, 413, 435, 440, 441, 441, 445, 445, 465, 468, 474, 491, 491, 493, 496, 496, 496, 513, 513, 519, 519, 521, 521, 522, 531, 531, 533, 548, 553, 553, 553, 564, 564, 570, 574, 574, 578, 580, 596, 604, 604, 605], "A": [54, 54, 73, 73, 125, 125, 128, 128, 140, 140, 143, 143, 148, 148, 153, 153, 173, 173, 196, 196, 203, 203, 205, 205, 216, 216, 229, 229, 240, 240, 241, 241, 276, 276, 302, 302, 364, 364, 381, 381, 415, 415, 420, 420, 423, 423, 449, 449, 452, 452, 457, 457, 481, 481, 497, 497, 501, 501, 504, 504, 515, 515, 516, 516, 524, 524, 533, 533, 545, 545, 548, 548, 551, 551, 571, 571, 576, 576, 580, 580, 599, 599, 606, 606], "R": [57, 57, 79, 79, 92, 92, 99, 99, 124, 124, 142, 142, 149, 149, 156, 156, 162, 162, 193, 193, 202, 202, 204, 204, 209, 209, 216, 216, 243, 243, 262, 262, 267, 267, 326, 326, 376, 376, 377, 377, 404, 404, 408, 408, 417, 417, 428, 428, 452, 452, 454, 454, 473, 473, 486, 486, 501, 501, 510, 510, 519, 519, 521, 521, 532, 532, 534, 534, 538, 538, 540, 540, 554, 554, 566, 566, 576, 576, 593, 593, 607, 607, 612, 612], "X": [59, 73, 74, 74, 88, 90, 110, 117, 128, 132, 140, 146, 149, 152, 152, 158, 164, 168, 171, 174, 175, 177, 202, 203, 212, 213, 223, 244, 245, 252, 256, 258, 265, 276, 313, 333, 364, 373, 375, 389, 401, 409, 410, 413, 413, 422, 437, 441, 451, 452, 461, 465, 469, 472, 487, 487, 495, 504, 505, 509, 509, 511, 515, 520, 526, 530, 530, 533, 538, 542, 543, 548, 559, 562, 564, 565, 578, 580, 580, 593, 604, 610, 610, 615], "Z": [62, 62, 64, 64, 76, 76, 90, 90, 115, 115, 148, 148, 151, 151, 161, 161, 162, 162, 168, 168, 182, 182, 182, 182, 217, 217, 217, 217, 259, 259, 262, 262, 280, 280, 329, 329, 355, 355, 373, 373, 384, 384, 405, 405, 422, 422, 437, 437, 459, 459, 463, 463, 479, 479, 485, 485, 489, 489, 504, 504, 516, 516, 516, 516, 527, 527, 535, 535, 539, 539, 541, 541, 556, 556, 564, 564, 584, 584, 587, 587, 616, 616, 616, 616]}, "dispersion_cm-1": {"(ζ, 0, 0)": {"ζ = 0": [0, 0, 0, 61, 83, 83, 88, 119, 120, 121, 124, 144, 156, 156, 158, 159, 165, 165, 171, 171, 191, 191, 198, 198, 209, 213, 215, 219, 229, 239, 272, 278, 278, 299, 299, 348, 363, 363, 378, 378, 379, 389, 390, 393, 393, 431, 441, 441, 457, 459, 459, 469, 475, 475, 487, 487, 493, 501, 507, 509, 513, 513, 515, 515, 517, 525, 531, 537, 540, 540, 544, 551, 551, 555, 555, 569, 582, 583, 588, 588, 608, 608, 621, 624], "ζ = 1/4*": [39, 46, 72, 76, 79, 79, 100, 119, 122, 129, 140, 147, 147, 151, 157, 161, 163, 165, 165, 171, 180, 183, 193, 198, 211, 220, 220, 231, 237, 241, 267, 270, 273, 289, 305, 342, 366, 370, 379, 382, 393, 395, 395, 401, 409, 426, 441, 443, 444, 455, 464, 468, 471, 479, 481, 487, 495, 496, 503, 506, 510, 514, 516, 521, 525, 527, 530, 530, 539, 543, 546, 546, 556, 561, 563, 569, 575, 583, 583, 591, 607, 607, 618, 619], "ζ = 1/2": [59, 73, 74, 74, 88, 90, 110, 117, 128, 132, 140, 146, 149, 152, 152, 158, 164, 168, 171, 174, 175, 177, 202, 203, 212, 213, 223, 244, 245, 252, 256, 258, 265, 276, 313, 333, 364, 373, 375, 389, 401, 409, 410, 413, 413, 422, 437, 441, 451, 452, 461, 465, 469, 472, 487, 487, 495, 504, 505, 509, 509, 511, 515, 520, 526, 530, 530, 533, 538, 542, 543, 548, 559, 562, 564, 565, 578, 580, 580, 593, 604, 610, 610, 615]}, "(ζ, ζ, 0)": {"ζ = 0": [0, 0, 0, 61, 83, 83, 88, 119, 120, 121, 124, 144, 156, 156, 158, 159, 165, 165, 171, 171, 191, 191, 198, 198, 209, 213, 215, 219, 229, 239, 272, 278, 278, 299, 299, 348, 363, 363, 378, 378, 379, 389, 390, 393, 393, 431, 441, 441, 457, 459, 459, 469, 475, 475, 487, 487, 493, 501, 507, 509, 513, 513, 515, 515, 517, 525, 531, 537, 540, 540, 544, 551, 551, 555, 555, 569, 582, 583, 588, 588, 608, 608, 621, 624], "ζ = 1/4*": [52, 55, 74, 74, 78, 92, 126, 128, 129, 140, 144, 144, 148, 153, 153, 159, 163, 166, 169, 175, 176, 186, 198, 201, 212, 217, 225, 231, 234, 242, 260, 262, 274, 296, 296, 336, 365, 373, 384, 385, 393, 398, 406, 412, 417, 427, 439, 444, 447, 455, 457, 471, 472, 476, 480, 489, 491, 499, 502, 503, 509, 516, 517, 524, 526, 527, 529, 530, 538, 543, 546, 551, 559, 560, 564, 570, 575, 579, 581, 587, 606, 606, 613, 615], "ζ = 1/2": [52, 60, 63, 63, 112, 118, 118, 131, 136, 138, 138, 142, 155, 160, 160, 161, 184, 184, 188, 197, 207, 209, 209, 215, 216, 218, 223, 224, 224, 230, 230, 233, 279, 294, 294, 310, 362, 383, 383, 384, 393, 410, 413, 413, 435, 440, 441, 441, 445, 445, 465, 468, 474, 491, 491, 493, 496, 496, 496, 513, 513, 519, 519, 521, 521, 522, 531, 531, 533, 548, 553, 553, 553, 564, 564, 570, 574, 574, 578, 580, 596, 604, 604, 605]}, "(0, 0, ζ)": {"ζ = 0": [0, 0, 0, 61, 83, 83, 88, 119, 120, 121, 124, 144, 156, 156, 158, 159, 165, 165, 171, 171, 191, 191, 198, 198, 209, 213, 215, 219, 229, 239, 272, 278, 278, 299, 299, 348, 363, 363, 378, 378, 379, 389, 390, 393, 393, 431, 441, 441, 457, 459, 459, 469, 475, 475, 487, 487, 493, 501, 507, 509, 513, 513, 515, 515, 517, 525, 531, 537, 540, 540, 544, 551, 551, 555, 555, 569, 582, 583, 588, 588, 608, 608, 621, 624], "ζ = 1/4*": [31, 34, 53, 72, 75, 83, 92, 95, 102, 137, 141, 150, 154, 155, 156, 159, 160, 164, 166, 174, 175, 184, 194, 197, 207, 208, 221, 222, 242, 246, 272, 275, 275, 287, 313, 342, 354, 365, 370, 376, 381, 388, 395, 403, 404, 433, 435, 444, 449, 458, 463, 472, 473, 482, 488, 489, 492, 493, 496, 510, 511, 515, 517, 519, 520, 529, 532, 536, 539, 539, 545, 547, 549, 557, 561, 566, 584, 585, 585, 589, 609, 612, 620, 622], "ζ = 1/2": [62, 62, 64, 64, 76, 76, 90, 90, 115, 115, 148, 148, 151, 151, 161, 161, 162, 162, 168, 168, 182, 182, 182, 182, 217, 217, 217, 217, 259, 259, 262, 262, 280, 280, 329, 329, 355, 355, 373, 373, 384, 384, 405, 405, 422, 422, 437, 437, 459, 459, 463, 463, 479, 479, 485, 485, 489, 489, 504, 504, 516, 516, 516, 516, 527, 527, 535, 535, 539, 539, 541, 541, 556, 556, 564, 564, 584, 584, 587, 587, 616, 616, 616, 616]}}, "density_of_states": {"bin_width_cm-1": 40, "percent_of_modes": [0, 5, 4, 10, 8, 7, 6, 2, 1, 6, 7, 7, 11, 13, 7, 5]}, "mean_frequency_cm-1": 361, "mean_frequency_by_element_cm-1": {"Cu": 145, "Ga": 228, "Rh": 259, "O": 474}, "debye_temperature_of_the_mean_frequency_K": 693, "widest_gap_cm-1": 0, "zero_point_energy_meV_per_atom": 67.1, "vibrational_free_energy_meV_per_atom": {"50 K": 67, "100 K": 66, "200 K": 57, "298 K": 41, "600 K": -42, "1000 K": -209}, "vibrational_entropy_J_per_K_mol_atoms": {"50 K": 1.2, "100 K": 4.5, "200 K": 11.9, "298 K": 18.7, "600 K": 33.6, "1000 K": 45.8}, "isochoric_heat_capacity_J_per_K_mol_atoms": {"50 K": 2.7, "100 K": 7.2, "200 K": 14.7, "298 K": 19.0, "600 K": 23.2, "1000 K": 24.3}, "isochoric_specific_heat_at_298_K_J_per_g_K": 0.442, "mean_on_site_force_constant_N_per_m": {"Cu": 98, "Ga": 253, "Rh": 531, "O": 224}, "rms_displacement_along_one_axis_at_298_K_Å": {"Cu": 0.105, "Ga": 0.068, "Rh": 0.056, "O": 0.071}, "rms_displacement_along_one_axis_at_0_K_Å": {"Cu": 0.048, "Ga": 0.036, "Rh": 0.03, "O": 0.051}, "rms_displacement_by_axis_at_298_K_Å": {"Cu": {"c": 0.149, "perpendicular to c": 0.074}, "Ga": {"c": 0.07, "perpendicular to c": 0.066}, "Rh": {"c": 0.059, "perpendicular to c": 0.054}, "O": {"c": 0.075, "perpendicular to c": 0.069}}}, "structure": {"cell": {"a": 6.092, "c": 7.958}, "sites": [["Cu", "4c", 0.252, 0.252, 0.375], ["Ga", "4a", 0, 0.2457, 0], ["Rh", "4b", 0.5, 0.2481, 0], ["O", "8d", 0.0314, 0.2455, 0.7511], ["O", "8d", 0.2445, 0.4641, 1.0037]], "relaxed_in": "r²SCAN", "starting_structure": "a calculated one from the Open Quantum Materials Database"}, "ground_state": {"method": "r²SCAN", "program": "dft", "energy_above_hull_meV_per_atom": 31, "magnetic_order": "ferromagnetic", "kind_of_order_is_decided_in_this_method": false}, "notes_on_the_results": {"notes": ["The zone's boundary is listed only where a wave doubles the cell. The softest mode there has 73% of its kinetic energy on Cu and 18% on Ga. Cu moves furthest.", "The spectrum has no gap wider than 6 cm⁻¹.", "It's calculated as a metal, without LO–TO splitting, so if the real crystal has a gap, the top of each band of modes may be too low.", "The forces are those of its calculated ferromagnetic order at 0 K.", "The remaining notes are on the crystal's structure and ground state.", "The magnetic order is undecided, since the lowest states are too close to rank with confidence."]}, "run_times": {"this_property": ["r²SCAN single point, 101 runs (spin-polarised): from 43 s (28 atoms, 6×6×6 k-mesh) to 10 min (56 atoms, 108 k-points) on 16 vCPUs, summing to 6.6 h.", "phonopy, phonon spectrum and thermal properties from given force constants (28 atoms): 2 s on 4 vCPUs (AMD EPYC).", "phonopy, phonon density of states from given force constants (28 atoms): 2 s on 4 vCPUs (AMD EPYC).", "phonopy, phonon dispersion from given force constants (28 atoms): 2 s on 4 vCPUs (AMD EPYC).", "Together these used 105 vCPU-hours."]}}